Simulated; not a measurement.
{"formula": "RbLi2AsS4", "space_group": "I-42m", "property": "spin–orbit splittings at the band edges", "method": {"name": "r²SCAN with spin–orbit coupling", "program": "dft", "known_error": "In our tests on 11 semiconductors with no atom heavier than tellurium, r²SCAN's split-off energies were typically 5% under the measured ones (in Carrier and Wei, arXiv:cond-mat/0403409), while its gaps are usually too narrow, and its spin splittings have had only one test against measurement (Sakano et al., arXiv:1205.3005)."}, "notes": ["The bands, and so the gap, were made self-consistent with spin–orbit coupling, with no atom moved.", "Coordinates of k are in the reciprocal axes of the conventional cell.", "The remaining notes are on the crystal's structure and ground state.", "The gap in r²SCAN is typically 20 to 30% too narrow, by our tests."], "structure": {"cell": {"a": 6.683, "c": 8.443}, "sites": [["Rb", "2a", 0, 0, 0], ["Li", "4d", 0, 0.5, 0.25], ["As", "2b", 0, 0, 0.5], ["S", "8i", 0.1873, 0.1873, 0.3503]], "relaxed_in": "r²SCAN", "starting_structure": "a calculated one from the Alexandria database"}, "values": {"r²SCAN_gap_without_the_coupling_eV": 2.25, "r²SCAN_gap_with_the_coupling_eV": 2.24, "valence_top_at": "near k = (0.06, 0.06, 1)", "conduction_bottom_at": "zone-boundary point k = (0, 0, 1)", "valence_spin_splitting_meV": 16, "conduction_spin_splitting_meV": 0, "conduction_spin_splitting_coefficient_α_eV_Å": "under 0.05"}, "ground_state": {"method": "r²SCAN", "program": "dft", "energy_above_hull_meV_per_atom": 3, "magnetic_order": "none"}, "notes_on_the_results": {"notes": ["Without the coupling, neither edge is a threefold level that lies clear of the other bands, so no split-off energy is given.", "Spins at the valence edge: the band's two branches lie 16 meV apart. The edge lies 0.083 Å⁻¹ from the zone-boundary point k = (0, 0, 1), where time reversal makes them meet, and 18 meV higher than the band there. That is more than the splitting, so the edge has been moved by something else, and no linear coefficient describes it.", "Spins at the conduction edge: the band's two branches lie within 1 meV of each other. Near the zone-boundary point k = (0, 0, 1) they have no splitting that is linear in k, or one with a coefficient under 0.05 eV Å."]}, "run_times": {"this_property": ["r²SCAN+SOC single point with band energies (8 atoms, 75 k-points, with a search for the band edges over many further k-points): 11 s on 16 vCPUs (AMD EPYC)."]}}